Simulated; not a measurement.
{"formula": "LaMg5Ga3", "space_group": "Cmcm", "property": "electric field gradients and quadrupole couplings", "method": {"name": "r²SCAN", "program": "dft", "known_error": "In our tests on 74 crystals, 83 quadrupole couplings of various elements lay typically 10% from the measured ones, and within 25% four times in five, though small ones can be far off."}, "notes": ["The gradients are for atoms at rest. Vzz is the tensor's principal value of largest size. A coupling is the size of eQVzz/h, for the isotope's tabulated quadrupole moment Q (Stone, IAEA, INDC(NDS)-0833, 2021). A site's number counts its element's sites in the structure's order."], "caution": "Some of these results are doubtful; see the notes after them.", "structure": {"cell": {"a": 4.34, "b": 14.275, "c": 13.12}, "sites": [["La", "4c", 0, 0.1606, 0.25], ["Mg", "4a", 0, 0, 0], ["Mg", "8f", 0, 0.1966, 0.5539], ["Mg", "8f", 0, 0.4352, 0.1421], ["Ga", "4c", 0, 0.866, 0.25], ["Ga", "8f", 0, 0.3846, 0.5681]], "relaxed_in": "r²SCAN", "starting_structure": "a calculated one from the Alexandria database"}, "values": {"sites": {"La": {"Vzz_1e21_V_per_m2": 7.09, "asymmetry": 0.44, "isotope": "139La", "quadrupole_coupling_size_MHz": 35.3, "highest_NQR_line_MHz": 7.42}, "Mg1": {"Vzz_1e21_V_per_m2": 1.49, "asymmetry": 0.15, "isotope": "25Mg", "quadrupole_coupling_size_MHz": 7.17, "highest_NQR_line_MHz": 2.14}, "Mg2": {"Vzz_1e21_V_per_m2": 0.64, "asymmetry": 0.74, "isotope": "25Mg", "quadrupole_coupling_size_MHz": 3.06, "highest_NQR_line_MHz": 0.846}, "Mg3": {"Vzz_1e21_V_per_m2": 0.79, "asymmetry": 0.78, "isotope": "25Mg", "quadrupole_coupling_size_MHz": 3.82, "highest_NQR_line_MHz": 1.05}, "Ga1": {"Vzz_1e21_V_per_m2": 3.38, "asymmetry": 0.0, "Vzz_axis": "along b", "isotope": "69Ga", "quadrupole_coupling_size_MHz": 14.0, "highest_NQR_line_MHz": 6.99}, "Ga2": {"Vzz_1e21_V_per_m2": -2.51, "asymmetry": 0.93, "Vzz_axis": "at 60° to its shortest bond (to Mg)", "isotope": "69Ga", "quadrupole_coupling_size_MHz": 10.4, "highest_NQR_line_MHz": 5.89}}}, "ground_state": {"method": "r²SCAN", "program": "dft", "energy_above_hull_meV_per_atom": 93, "magnetic_order": "none"}, "notes_on_the_results": {"notes": ["By Löwdin's projections, Ga1's p orbital along the axis of Vzz holds 1.10 electrons, and the two across it 1.22 each on average; Ga2's p orbital along the axis of Vzz holds 1.22 electrons, and the two across it 1.10 each on average. These counts move charge from anions to cations, so they compare only between sites with like neighbours, and to about 0.03 electron. In our tests an imbalance of under 0.2 electron followed the gradient poorly.", "At La, Mg1, Mg2 and Mg3, a coarser mesh of k-points may change the gradient by up to a quarter, or by 0.04 × 10²¹ V/m² where it is small.", "Where the asymmetry is near 1, Vzz's sign and axis say little."]}, "run_times": {"this_property": ["r²SCAN single point with electric field gradients, 2 runs (18 atoms): 8 s (240 k-points) and 13 s (450 k-points) on 16 vCPUs (AMD EPYC).", "r²SCAN single point (18 atoms, 240 k-points): 37 s on 16 vCPUs (Intel Xeon).", "Together these used 15 vCPU-minutes."]}}